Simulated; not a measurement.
{"formula": "IrPt5", "space_group": "C2/m", "property": "plasma frequency and Fermi velocity", "method": {"name": "r²SCAN", "program": "The DFT code and BoltzTraP2 26.3.1", "known_error": "In our tests on 28 metals, its plasma frequencies missed the measured ones by 13% in the median and were mostly too high, most of all in the magnets Fe and FeSn, at 1.7 and 2.6 times the measured."}, "notes": ["BoltzTraP2 interpolated the bands from 15322 irreducible k-points. The sums over the Fermi surface are at 300 K, without spin–orbit coupling. The plasma frequency is Drude's, unscreened. All electrons are taken to have one mean free path λ, which isn't calculated. Correlations that make electrons heavier are left out."], "structure": {"cell": {"a": 9.191, "b": 2.774, "c": 7.856, "beta": 115.17}, "sites": [["Ir", "2a", 0, 0, 0], ["Pt", "2c", 0, 0, 0.5], ["Pt", "4i", 0.3315, 0, 0.6715], ["Pt", "4i", 0.3374, 0, 0.163]], "relaxed_in": "r²SCAN", "starting_structure": "a calculated one from the Alexandria database"}, "values": {"plasma_frequency_eV": 6.24, "rms_fermi_velocity_1e5_m_per_s": 3.86, "resistivity_times_mean_free_path_1e-16_ohm_m2": 5.6, "lowest_plasma_frequency_eV": 5.2, "highest_plasma_frequency_eV": 7.06, "resistivity_times_mean_free_path_along_best_axis_1e-16_ohm_m2": 4.3, "resistivity_times_mean_free_path_along_worst_axis_1e-16_ohm_m2": 8.22}, "ground_state": {"method": "r²SCAN", "program": "dft", "energy_above_hull_meV_per_atom": 40, "magnetic_order": "none"}, "notes_on_the_results": {"notes": ["The plasma frequency is 7.06 eV along b, 6.33 at 12° from the normal to the ab plane and 5.20 at 12° from a, with a root mean square of 6.24. On their own k-mesh, these sums have 1.51 states per eV and atom at the Fermi level.", "The resistivity times λ is 4.30 × 10⁻¹⁶ Ω m² along b, 5.50 at 13° from the normal to the ab plane and 8.22 at 13° from a, with a harmonic mean of 5.60."]}, "run_times": {"this_property": ["r²SCAN single point with band energies (6 atoms, 540 k-points, bands at 216 k-points): 46 s on 4 vCPUs (Intel Xeon).", "r²SCAN single point with band energies, 23 runs (6 atoms, 540 k-points): from 6 s (bands at 320 k-points) to 27 s (bands at 1,277 k-points) on 16 vCPUs, summing to 5.6 min.", "BoltzTraP2, band interpolation and Boltzmann transport, 3 runs (6 atoms, 11 bands): from 9 s (216 irreducible k-points) to 22 s (1,662 irreducible k-points) on 4 vCPUs (AMD EPYC), summing to 43 s.", "BoltzTraP2, band interpolation and Boltzmann transport, 2 runs (6 atoms, 11 bands): 66 s (4,730 irreducible k-points) and 31 min (15,322 irreducible k-points) on 32 vCPUs (AMD EPYC).", "Together these used 18 vCPU-hours."]}}